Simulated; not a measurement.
{"formula": "SrCuN", "space_group": "Pnma", "property": "dielectric response", "method": {"name": "r²SCAN perturbation theory, at 0 K", "program": "dft", "known_error": "In our tests against measurements, in r²SCAN, electronic permittivities over 5, in transition metals' compounds, were typically 16% too high (12 crystals), and static ones under 20 in those compounds were 13% off (10, mostly measured at room temperature)."}, "notes": ["In our tests on crystals that have gaps under 1.5 eV and no Pb or Bi, the electronic permittivity was up to 40% off.", "Our six compounds of Cu had electronic permittivities 15 to 38% too high.", "The indices and the reflectance, at normal incidence, hold well below the gap and above the vibrations, and the polarisability is by Clausius and Mossotti's relation. A single permittivity is a mean over directions, and the single index and the reflectance follow from the mean electronic permittivity. The principal indices are listed lowest first, and the birefringence is their spread.", "Tensors have x along a and y in the plane of a and b, and a Born tensor is that of the atom at its site's listed position, with a row for each direction of the field. An element's sites are numbered in the structure's order.", "The listed frequencies are harmonic, at Γ and transverse, with each degenerate set given once. Stability away from Γ wasn't calculated."], "caution": "Some of these results are doubtful; see the notes after them.", "structure": {"cell": {"a": 9.035, "b": 13.188, "c": 5.362}, "sites": [["Sr", "4c", 0.0199, 0.25, 0.0032], ["Sr", "8d", 0.1613, 0.5863, 0.5169], ["Cu", "4a", 0, 0, 0], ["Cu", "8d", 0.176, 0.1572, 0.5166], ["N", "4c", 0.2557, 0.25, 0.2878], ["N", "8d", 0.0868, 0.0803, 0.7611]], "relaxed_in": "r²SCAN", "starting_structure": "a measured one from the Crystallography Open Database"}, "values": {"static_permittivity": 15.6, "electronic_permittivity": 9.0, "ionic_permittivity": 6.64, "refractive_index": 3.0, "principal_refractive_indices": [2.845, 2.983, 3.165], "birefringence": 0.321, "reflectance_below_the_gap": 0.25, "electronic_polarisability_Å3_per_formula_unit": 9.25, "static_permittivity_tensor": [[14.0, 0, 0], [0, 17.3, 0], [0, 0, 15.5]], "electronic_permittivity_tensor": [[8.09, 0, 0], [0, 10.0, 0], [0, 0, 8.9]], "born_charges_e": [{"site": "Sr1", "mean": 2.42, "tensor": [[2.41, 0, -0.19], [0, 2.52, 0], [0.6, 0, 2.34]]}, {"site": "Sr2", "mean": 2.5, "tensor": [[2.64, 0.63, 0.02], [0.16, 2.38, 0.13], [0.3, 0.12, 2.48]]}, {"site": "Cu1", "mean": 0.06, "tensor": [[-0.41, 0.81, -0.88], [0.9, 0.1, -1.53], [-1.04, -1.26, 0.47]]}, {"site": "Cu2", "mean": 0.06, "tensor": [[-0.56, 0.72, -0.75], [0.88, 0.5, -1.53], [-0.79, -1.21, 0.25]]}, {"site": "N1", "mean": -2.54, "tensor": [[-2.02, 0, 0.61], [0, -3.02, 0], [0.66, 0, -2.58]]}, {"site": "N2", "mean": -2.53, "tensor": [[-2.08, -0.37, 0.89], [-0.87, -2.68, 1.69], [0.67, 1.14, -2.84]]}], "infrared_active_frequencies_cm-1": [58, 91, 98, 99, 105, 110, 112, 121, 125, 127, 127, 128, 131, 134, 135, 140, 142, 143, 149, 152, 154, 158, 160, 166, 203, 203, 256, 257, 273, 281, 283, 292, 294, 298, 312, 338, 371, 505, 559, 560, 719, 741, 749], "permittivity_that_each_adds": [0.01, 0.04, 0.07, 0.08, 0.0, 0.0, 0.16, 0.08, 0.17, 0.1, 0.08, 1.07, 0.02, 0.2, 0.04, 0.63, 1.0, 0.04, 0.12, 0.05, 0.03, 0.03, 0.01, 0.0, 0.0, 0.01, 0.48, 0.01, 0.37, 0.26, 0.04, 0.06, 0.05, 0.0, 0.03, 0.23, 0.01, 0.31, 0.06, 0.18, 0.25, 0.21, 0.07], "other_optical_frequencies_cm-1": [66, 67, 80, 82, 84, 98, 102, 105, 108, 109, 109, 111, 115, 118, 118, 127, 128, 130, 132, 137, 140, 142, 143, 144, 146, 148, 148, 154, 158, 159, 160, 170, 171, 174, 192, 201, 202, 233, 234, 241, 243, 248, 249, 270, 273, 277, 290, 292, 319, 324, 336, 374, 502, 502, 526, 560, 565, 719, 761, 762, 762, 768], "highest_polar_longitudinal_frequency_cm-1": 769}, "ground_state": {"method": "r²SCAN", "program": "dft", "energy_above_hull_meV_per_atom": 0, "magnetic_order": "none"}, "notes_on_the_results": {"notes": ["The k-mesh may be coarse for the vibrations. It wasn't refined further, since a small error in their forces would change the static permittivity by under 4%.", "The least direct gap is only 0.36 eV in r²SCAN, whose gaps are usually too narrow, so the electronic permittivity and the figures that grow with it may be too large. In our tests r²SCAN's ε∞ was 7% above measurement in GaAs, but 29% in Cu₂O, whose band edge has d states.", "Of the 6.64 that the ions add to the mean permittivity, 1.07 comes from the vibration at 128 cm⁻¹ (kinetic energy 49% Cu and 48% Sr), 1.00 from that at 142 cm⁻¹ (48% Sr and 47% Cu) and 0.63 from that at 140 cm⁻¹ (50% Cu and 46% Sr). The lowest vibration that adds 0.1 or more is at 112 cm⁻¹ (57% Cu and 37% Sr), and adds 0.16. The polar vibrations' mean frequency, weighted by what each adds and taken over inverse squares, is 161 cm⁻¹.", "The lowest optical vibration's kinetic energy is 48% Cu and 45% Sr, and the highest one's 96% N.", "The structure's symmetry forbids piezoelectricity.", "The remaining notes are on the crystal's structure and ground state.", "In r²SCAN, a gap as narrow as this crystal's is often half the real one, or less."]}, "run_times": {"this_property": ["r²SCAN DFPT Γ-point phonons, permittivity and Born charges with their ground state (36 atoms, 60 k-points, further k-points of its own for the field's response): 17 min on 16 vCPUs (Intel Xeon)."]}}